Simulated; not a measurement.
{"formula": "Ca2BiMnO6", "space_group": "Cmc2_1", "property": "magnetic ordering temperature, exchange couplings and magnons", "method": {"name": "r²SCAN+U (U = 1.7 eV on Mn) fit to collinear orders' energies, with a classical Monte Carlo", "program": "The DFT code and UppASD 6.0.2", "known_error": "On oxides and fluorides with a U it was mostly too low, and came within a quarter of the measured ordering temperature for 7 of 9 in our first test but only 1 of 11 in a second, where it gave 0.1 to 2 times the measured one, and it was far too high for a ferromagnetic iodide."}, "notes": ["The couplings are from the energies of collinear orders, with the relaxed crystal held. 16 runs were made, in cells of up to 40 atoms. The k-meshes have 16 to 36 points.", "The magnons are from linear spin-wave theory without anisotropy.", "The Curie–Weiss temperature is much rougher than an ordering temperature, and can have the wrong sign where couplings compete.", "A coupling's neighbours are the number of such pairs that an atom of its first site has, on average.", "With the same couplings, quantum spins S would have mean-field and Curie–Weiss temperatures (S + 1)/S times as large as these classical ones.", "With a U the couplings and magnons may still be too strong. Classical spins order too low, which can hide that in the temperature.", "The values leave out spin–orbit coupling.", "The remaining notes are on the crystal's structure and ground state.", "In our tests on oxides, the gap in r²SCAN with a U missed measured ones by 0.5 eV on average, and was about as often too wide as too narrow.", "r²SCAN+U can choose the wrong magnetic order, or give one to a crystal that really has none."], "structure": {"cell": {"a": 8.851, "b": 11.848, "c": 5.533}, "sites": [["Ca", "8b", 0.196, 0.1057, 0], ["Bi", "4a", 0, 0.4088, 0.0123], ["Mn", "4a", 0, 0.1835, 0.4508], ["O", "4a", 0, 0.0531, 0.319], ["O", "4a", 0, 0.183, 0.7558], ["O", "8b", 0.1523, 0.4967, 0.7515], ["O", "8b", 0.1551, 0.2453, 0.3307]], "relaxed_in": "r²SCAN+U (U = 1.7 eV on Mn)", "starting_structure": "a calculated one from the Open Quantum Materials Database"}, "values": {"curie_temperature_K": 12, "mean_field_temperature_K": 17, "curie_weiss_temperature_K": 17, "model_keeps_the_order": true, "magnon_bandwidth_meV": 8.7, "spin_wave_stiffness_meV_Å2": 19, "exchange_stiffness_pJ_per_m": 0.11, "mean_spins_with_what_they_induce_μB": {"Mn": 2.0}, "chief_couplings": [{"pair": "Mn–Mn", "distance_Å": 5.15, "neighbours": 2, "J_meV": 1.21}, {"pair": "Mn–Mn", "distance_Å": 5.45, "neighbours": 4, "J_meV": 0.47}, {"pair": "Mn–Mn", "distance_Å": 5.53, "neighbours": 2, "J_meV": 0.04}, {"pair": "Mn–Mn", "distance_Å": 7.39, "neighbours": 4, "J_meV": 0.0}, {"pair": "Mn–Mn", "distance_Å": 7.99, "neighbours": 2, "J_meV": 0.01}, {"pair": "Mn–Mn", "distance_Å": 8.85, "neighbours": 2, "J_meV": 0.0}, {"pair": "Mn–Mn", "distance_Å": 9.24, "neighbours": 4, "J_meV": 0.01}]}, "ground_state": {"method": "r²SCAN+U", "program": "dft", "energy_above_hull_meV_per_atom": 44, "magnetic_order": "ferromagnetic"}, "notes_on_the_results": {"notes": ["They are fitted to E = −Σ J e·e over pairs of unit vectors, so a positive J favours parallel spins. There are 7 couplings, out to 9.2 Å, which take in those of longer bonds. The fit misses the energies by 0.00 meV per spin, where those energies span 4.3 meV per spin.", "All of one atom's couplings add up to: Mn +4.47 meV.", "In the model this order is stable against every small turn, so no spiral, canting or other order lies lower."]}, "run_times": {"this_property": ["r²SCAN+U single point, 2 runs (20 atoms, 36 k-points, spin-polarised): 30 to 44 s each on 4 vCPUs (AMD EPYC).", "r²SCAN+U single point, 14 runs (40 atoms, spin-polarised): from 21 s (16 k-points) to 38 s (3×3×3 k-mesh) on 16 vCPUs (AMD EPYC), summing to 6.7 min.", "UppASD, classical Heisenberg Monte Carlo temperature scan with the model's ground state and spin waves (2 spins and 20 couplings per cell, supercells of some thousands of spins): 21 s on 16 vCPUs (AMD EPYC).", "Together these used 2.0 vCPU-hours."]}}